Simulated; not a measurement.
{"formula": "Cd4Te3Se", "space_group": "R3m", "property": "point defect", "of": {"defect": "Te on Cd's site", "site": ["Cd", "3a", 0, 0, 0.7424]}, "method": {"name": "r²SCAN+rVV10 supercell at one k-point, searched from several starting structures in PBEsol, corrected for its size, and set against HSE06's band edges", "program": "VASP 6.6.1, with our DFT code for the band edges and the permittivity, and pydefect 0.10.1 for the correction", "known_error": "This sort of defect wasn't checked systematically, but donors' levels deeper than 0.1 eV were 0.4 eV from measured ones on average, and anion vacancies' 0.6 eV; formation energies were 0.5 eV off for Schottky and Frenkel pairs, nearly all in halides, and a like calculation of neutral oxygen vacancies was 0.8 eV off."}, "notes": ["Charges from +4 to −2 were calculated, in a supercell of 56 atoms whose images lie 12.0 Å apart. There, at one mean-value k-point, away from Γ, VASP relaxed 30 defect structures with PBEsol, and then, with r²SCAN+rVV10, the best at each charge that the defect held. A relaxation stops, often at its first step in the second functional, once it is predicted to gain under 4 meV more in the first or 8 meV in the second, and that gain is counted. One that runs out of steps may have up to 50 meV left. The size correction (after Kumagai and Oba) uses a static permittivity of 10.5 to 10.6 by axis. Of three sites it is on the one that is lowest at a charge of +4, by 0.16 and 0.47 eV in PBEsol. Its other charges were started only there, and on another site its levels may differ. Of the four sites that Cd has, only three were calculated.", "The remaining notes are on the crystal's structure and ground state.", "Without spin–orbit coupling, a narrow gap in r²SCAN+rVV10 of a compound of Sb, Te, Hg or Tl can be too wide as well as too narrow.", "With spin–orbit coupling a gap in r²SCAN+rVV10 is usually too narrow, so it needn't be nearer the real one than the gap without."], "caution": "Some of these results are doubtful; see the notes after them.", "structure": {"cell": {"a": 4.536, "c": 44.43}, "sites": [["Cd", "3a", 0, 0, 0], ["Cd", "3a", 0, 0, 0.2473], ["Cd", "3a", 0, 0, 0.4948], ["Cd", "3a", 0, 0, 0.7424], ["Te", "3a", 0, 0, 0.184], ["Te", "3a", 0, 0, 0.4315], ["Te", "3a", 0, 0, 0.9364], ["Se", "3a", 0, 0, 0.6829]], "relaxed_in": "r²SCAN+rVV10", "starting_structure": "a calculated one from the Alexandria database"}, "values": {"host_band_gap_eV": 1.19, "stable_charges": [2, 1, 0, -1, -2], "transition_levels": [{"charges": "+2/+1", "above_valence_band_eV": 0.07, "below_conduction_band_eV": 1.12}, {"charges": "+1/0", "above_valence_band_eV": 0.36, "below_conduction_band_eV": 0.83}, {"charges": "0/-1", "above_valence_band_eV": 0.99, "below_conduction_band_eV": 0.2}, {"charges": "-1/-2", "above_valence_band_eV": 1.08, "below_conduction_band_eV": 0.11}], "formation_energy_with_fermi_level_at_valence_band_top_eV": {"+2": 1.11, "+1": 1.18, "0": 1.54, "-1": 2.53, "-2": 3.61}, "formation_energy_with_fermi_level_in_mid_gap_eV": 1.54, "growth_for_these_energies": {"favours_the_defect": "most", "chemical_potentials_from_elements_at_0_K_eV": {"Te": 0.0, "Cd": -1.03}, "in_equilibrium_with": ["the phases into which the crystal would decompose, in its place", "elemental Te", "solid CdSe from the Materials Project"]}, "opposite_growth": {"chemical_potentials_from_elements_at_0_K_eV": {"Te": -1.03, "Cd": 0.0}, "in_equilibrium_with": ["the phases into which the crystal would decompose, in its place", "elemental Cd", "solid CdSe from the Materials Project"], "adds_to_formation_energy_eV": 2.07}, "unpaired_electrons": {"+2": 0, "+1": 1, "0": 0, "-1": 1, "-2": 0}, "capture_of_a_carrier": {"charge_before": 1, "captures": "electron", "zero_phonon_line_eV": 0.83, "relaxation_energy_eV": 0.48, "mean_phonon_energy_meV": 14, "huang_rhys_factor": 35.3, "classical_barrier_to_nonradiative_capture_eV": 0.06, "emission_peak_if_radiative_eV": null, "emission_width_at_300_K_eV": null}}, "ground_state": {"method": "r²SCAN+rVV10", "program": "our DFT code", "energy_above_hull_meV_per_atom": 14, "magnetic_order": "none"}, "notes_on_the_results": {"notes": ["Aligned by the mean electrostatic potential, HSE06's valence-band top lies 0.22 eV below r²SCAN+rVV10's, and its conduction-band bottom 0.21 eV above r²SCAN+rVV10's, whose gap is 0.76 eV with the supercell's settings. These values leave out spin–orbit coupling, which narrows the ground state's gap by 0.26 eV. Unless it is said below, a deep level stays put while those edges move, so its depth changes by that edge's shift.", "At a charge of +2, it has 1 Se at 2.76 Å and 3 Te at 2.94 to 2.97 Å, where Cd had 1 Se at 2.64 Å and 3 Te at 2.80 Å. At a charge of +1, with one unpaired electron and 81% of the atoms' spin on two Te, it has 1 Se at 2.76 Å and 3 Te at 2.90 to 3.34 Å, where Cd had 1 Se at 2.64 Å and 3 Te at 2.80 Å, and lies 0.7 Å off the site. At a charge of 0, it has 1 Se at 2.80 Å, 2 Te at 2.91 to 2.95 Å and 1 Cd at 3.10 Å, where Cd had 1 Se at 2.64 Å and 3 Te at 2.80 Å (of which 1 Te is now 3.63 Å away), and lies 1.1 Å off the site. At a charge of −1, with one unpaired electron and 66% of the atoms' spin on two Te, it has 1 Se at 2.61 Å, 1 Cd at 2.85 Å and 2 Te at 3.19 to 3.33 Å, where Cd had 1 Se at 2.64 Å and 3 Te at 2.80 Å (of which 1 Te is now 3.74 Å away), and lies 1.6 Å off the site, and one Se atom has moved 1.2 Å away from the defect's site. At a charge of −2, it has 1 Se at 2.61 Å, 2 Cd at 2.84 Å and 1 Te at 3.30 Å, where Cd had 1 Se at 2.64 Å and 3 Te at 2.80 Å (of which 2 Te are now 3.81 to 3.83 Å away), and lies 1.9 Å off the site, and one Se atom has moved 1.5 Å away from the defect's site.", "These energies put the crystal 14 meV per atom above its competing phases of other formulas, which is within the functional's error, so it is taken as level with them, which narrows the chemical potentials' range or fixes them.", "At a charge of +1 the defect can capture an electron from the conduction-band bottom, which frees 0.83 eV. The atoms then move, by 8.5 amu^½ Å in mass-weighted distance, and give 0.48 eV to phonons, so the emission peaks at 0.35 eV. Of that relaxation, 0.07 eV is the correction for the cell's size, mostly for the ions' polarisation beyond it. The motion and its forces are only those within the cell. By the forces that set off that motion, the phonons' mean energy is 14 meV, and so the Huang–Rhys factor is 35. That makes the band 0.19 eV wide at half its height in the cold, and 0.38 eV at 300 K. The two states' parabolas cross 0.06 eV up, which is the classical barrier to capture without light. Any error in HSE06's gap passes into these energies. Stiff modes rule the phonons' mean energy, so the Huang–Rhys factor is a lower bound. By these energies so much of what the capture frees goes to phonons that it would hardly give light, so its peak and width are only for information. In our tests in GaN, this method's emission peaks were 0.15 to 0.9 eV too low.", "That near the valence-band top, and at so high a charge, (+2/+1) may not lie in the gap at all, given the error of the correction for the cell's size. That near the conduction-band bottom, and at so high a charge, (−1/−2) may not lie in the gap at all, given the error of the correction for the cell's size.", "The level (+2/+1) lies inside r²SCAN's own valence band, and would leave the gap if it moved with that edge to HSE06's. The level (0/−1) lies inside r²SCAN's own conduction band, and would leave the gap if it moved with that edge to HSE06's. The level (−1/−2) lies inside r²SCAN's own conduction band, and would leave the gap if it moved with that edge to HSE06's. The charge −1 is stable by only 0.04 eV, which is within this method's error, so it may not be stable at all. Places off the site weren't searched at a charge of +4, and so small an ion may lie lower at one. Only the nearest neighbours are listed, so longer bonds may be left out.", "The remaining notes are on the crystal's structure and ground state.", "Another structure of this formula, one from the Materials Project in space group Pmm2, lies 6 meV per atom below the crystal."]}, "run_times": {"this_property": ["Our DFT code, r²SCAN single point, 2 runs (8 atoms): 11 s (49 k-points) and 16 s (128 k-points) on 4 vCPUs (AMD EPYC).", "Our DFT code, r²SCAN single point with band energies, 3 runs (8 atoms, 100 k-points): from 12 s (bands at 3 k-points) to 24 s (bands at 59 k-points) on 4 vCPUs, summing to 59 s.", "Our DFT code, HSE06 single point (8 atoms, 100 k-points): 95 s on 16 vCPUs (AMD EPYC).", "Our DFT code, r²SCAN DFPT Γ-point phonons, permittivity and Born charges with their ground state (8 atoms, 100 k-points, 675-point k-mesh for the density and further k-points of its own for the field's response): 1.9 min on 16 vCPUs (AMD EPYC).", "pydefect, finite-size charge corrections, 28 runs: 2 to 3 s each on 4 vCPUs, summing to 67 s.", "Its runs, timed or not, include those on the perfect crystal, and any on an element, but not those behind its hull of competing phases."]}}